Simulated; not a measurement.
{"formula": "YHg3", "space_group": "P6_3/mmc", "property": "electron–phonon coupling and superconductivity", "method": {"name": "Harmonic phonons and their coupling to the electrons by linear response in PBEsol, with spin–orbit coupling, and then the isotropic Eliashberg equations, with an assumed μ* of 0.13, the conventional value (arXiv:cond-mat/9604124), which we take at the phonons' root mean square energy", "program": "dft", "known_error": "In our tests on 11 heavy superconductors it gave 0.4 to 3.4 times the measured transition temperatures, and typically 0.8 times."}, "notes": ["The mesh of phonons stands for a supercell 13 Å wide. The electrons' smearing of 0.4 eV, with which the phonons were calculated, can hide a weak charge-density wave. For the sums over the Fermi surface, the phonons and their coupling were interpolated onto a much denser mesh.", "Our own script gets the gap at 0 K, which is Δ and not 2Δ, from the isotropic transition by Mitrović's fit, the coherence length from that gap, and the penetration depth from λ and the plasma energy, as means over directions for a crystal without defects.", "It's in PBEsol since we don't run r²SCAN's linear response with spin–orbit coupling."], "caution": "Some of these results are doubtful; see the notes after them.", "values": {"electron_phonon_coupling_lambda": 0.62, "lambda_by_the_element_that_moves": {"Y": 0.12, "Hg": 0.5}, "three_lowest_branches_share_of_lambda_percent": 25, "most_strongly_coupled_share_of_the_zone_that_gives_half_of_lambda_percent": 46, "superconducting_temperature_K": 1.2, "superconducting_temperature_at_other_mu_star_K": {"0.10": 1.8, "0.16": 0.8}, "superconducting_temperature_anisotropic_K": 1.2, "superconducting_temperature_by_mcmillans_formula_K": 1.4, "superconducting_temperature_by_allen_and_dynes_formula_K": 1.4, "superconducting_gap_meV": 0.19, "gap_spread_percent": 16, "london_penetration_depth_nm": 52, "coherence_length_nm": 430, "sommerfeld_coefficient_with_phonon_enhancement_mJ_per_K2_per_mol_of_formula_units": 7.7, "states_of_both_spins_at_fermi_level_per_eV_per_atom": 0.5, "plasma_energy_eV": 4.8, "root_mean_square_fermi_speed_1e6_m_per_s": 0.63, "coupling_weighted_logarithmic_mean_phonon_energy_meV": 6.7, "coupling_weighted_root_mean_square_phonon_energy_meV": 8.9, "lambda_times_mean_square_phonon_energy_meV2": 48, "phonon_energy_below_which_half_of_lambda_lies_meV": 6.4, "highest_phonon_energy_meV": 19}, "structure": {"cell": {"a": 6.611, "c": 4.941}, "sites": [["Y", "2c", "1/3", "2/3", 0.25], ["Hg", "6h", 0.8347, 0.6694, 0.25]], "relaxed_in": "r²SCAN", "starting_structure": "a measured one from the Crystallography Open Database"}, "measured": ["The measured superconducting critical temperature is 1 ± 0.1 K, from the specific heat, on single crystals (Witthaut et al., ACS Organic & Inorganic Au, 2023)."], "ground_state": {"method": "r²SCAN", "program": "dft", "energy_above_hull_meV_per_atom": 0, "magnetic_order": "none"}, "notes_on_the_results": {"notes": ["The values aren't for the structure given, but for the one to which it relaxes again in PBEsol without spin–orbit coupling, where its volume is 3.7% smaller.", "The anisotropic transition temperature is from equations that let the gap vary over the Fermi surface, and follow the density of states away from the Fermi level. At a quarter of that temperature, the middle 90% of the states at the Fermi level have gaps of 0.18 to 0.21 meV, a spread of 16% of their mean.", "With an eighth of the points on the mesh for the Fermi surface, λ comes out within 1%, and the transition within 0.1 K. The full mesh's density of states is within 3% of the converged one. The phonons' own mesh wasn't refined. At q = (0, 0, 0.5) and q = (0.5, 0, 0.5) in the reciprocal axes of the cell that is given, where a distortion would double the primitive cell, the phonons are merely interpolated, so an instability there could be missed."]}, "run_times": {"this_property": ["PBEsol single point, 2 runs (8 atoms): 4 s (80 k-points) and 8 s (640 k-points) on 4 vCPUs (Intel Xeon 6975P-C).", "PBEsol relaxation, 2 runs (8 atoms): 14 s (640 k-points, 4 steps) and 36 s (288 k-points, 6 steps) on 4 vCPUs (Intel Xeon).", "PBEsol+SOC DFPT electron–phonon coupling with its ground state, Boltzmann resistivity and Eliashberg equations (8 atoms, 324 k-points, 12-point q-mesh, 6,144-point fine k- and q-mesh): 37 min on 60 vCPUs (Intel Xeon).", "Together these used 37 vCPU-hours."]}}